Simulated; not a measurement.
{"formula": "Ca4Au5Ge3", "space_group": "Cm", "property": "plasma frequency and Fermi velocity", "method": {"name": "r²SCAN", "program": "The DFT code and BoltzTraP2 26.3.1", "known_error": "In our tests on 28 metals, its plasma frequencies missed the measured ones by 13% in the median and were mostly too high, most of all in the magnets Fe and FeSn, at 1.7 and 2.6 times the measured."}, "notes": ["BoltzTraP2 interpolated the bands from 1643 irreducible k-points. The sums over the Fermi surface are at 300 K, without spin–orbit coupling. The plasma frequency is Drude's, unscreened. All electrons are taken to have one mean free path λ, which isn't calculated. Correlations that make electrons heavier are left out."], "structure": {"cell": {"a": 10.682, "b": 4.525, "c": 10.648, "beta": 94.77}, "sites": [["Ca", "2a", 0, 0, 0], ["Ca", "2a", 0.2009, 0, 0.2829], ["Ca", "2a", 0.4941, 0, 0.4929], ["Ca", "2a", 0.7004, 0, 0.7884], ["Au", "2a", 0.1944, 0, 0.5786], ["Au", "2a", 0.4119, 0, 0.793], ["Au", "2a", 0.4931, 0, 0.1926], ["Au", "2a", 0.7163, 0, 0.0729], ["Au", "2a", 0.9043, 0, 0.3047], ["Ge", "2a", 0.2968, 0, 0.9984], ["Ge", "2a", 0.794, 0, 0.514], ["Ge", "2a", 0.9822, 0, 0.6939]], "relaxed_in": "r²SCAN", "starting_structure": "a calculated one from the Materials Project"}, "values": {"plasma_frequency_eV": 2.67, "rms_fermi_velocity_1e5_m_per_s": 3.91, "resistivity_times_mean_free_path_1e-16_ohm_m2": 33.3, "lowest_plasma_frequency_eV": 1.55, "highest_plasma_frequency_eV": 3.83, "resistivity_times_mean_free_path_along_best_axis_1e-16_ohm_m2": 16.3, "resistivity_times_mean_free_path_along_worst_axis_1e-16_ohm_m2": 95.8}, "ground_state": {"method": "r²SCAN", "program": "dft", "energy_above_hull_meV_per_atom": 2, "magnetic_order": "none"}, "notes_on_the_results": {"notes": ["The plasma frequency is 3.83 eV along b, 2.09 at 10° from [10−1] and 1.55 at 11° from [101], with a root mean square of 2.67. On their own k-mesh, these sums have 0.38 states per eV and atom at the Fermi level.", "The resistivity times λ is 16.3 × 10⁻¹⁶ Ω m² along b, 55.0 at 11° from [10−1] and 95.8 at 11° from [101], with a harmonic mean of 33.3."]}, "run_times": {"this_property": ["r²SCAN single point with band energies, 8 runs (12 atoms, 180 k-points): from 19 s (bands at 86 k-points) to 73 s (bands at 821 k-points) on 16 vCPUs (AMD EPYC), summing to 7.1 min.", "BoltzTraP2, band interpolation and Boltzmann transport, 4 runs (12 atoms, 6 bands): from 4 s (86 irreducible k-points) to 14 s (1,643 irreducible k-points) on 4 vCPUs (AMD EPYC), summing to 29 s.", "Together these used 1.9 vCPU-hours."]}}